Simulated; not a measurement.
{"formula": "NaH3Se2O6", "space_group": "P2_1/c", "property": "orbital make-up of the electronic states", "method": {"name": "r²SCAN, with Löwdin's projections of the states", "program": "our DFT code", "known_error": "In our tests on 61 crystals, our DFT code and VASP agreed within 0.05 eV on a centre and 1 point on a share nine times in ten, but another choice of orbitals often changes a share by 10 to 60% of itself, and typically moves a centre by 0.1 eV, or by 0.3 for an early metal's d and 0.7 for a metal's p."}, "notes": ["Our DFT code projects the states on free atoms' orbitals, made orthogonal by Löwdin's method, and our own script averages over energy, so counts and shares are approximate.", "A shell's centre is the mean energy of the middle 80% of its filled states, over all its element's atoms, and its marks are the means around their 10% and 90% points. Its count includes its share of the bonds, so a formally empty shell has one too.", "Energies are from the valence-band top, and states are counted down to −12 eV. A shell may have gaps between its marks, so its centre is a mean and needn't be a level. Weight in a distant band can pull a mark far out, and the centre too.", "The shares of the highest filled and the lowest empty state are means over any states that are degenerate with them. Those within 0.3 eV can differ, since a flatter band nearby can outweigh that state.", "The rest of the states lies in shells that aren't named, such as most elements' outer s, or in no orbital, as between the atoms. Most metals' empty p shells aren't projected on, so their neighbours' counts and shares take in part of that weight.", "These states are calculated without spin–orbit coupling, which would split Se 4p.", "The remaining notes are on the crystal's structure and ground state.", "The gap in r²SCAN is typically 20 to 30% too narrow, by our tests."], "caution": "Some of these results are doubtful; see the notes after them.", "values": {"filled_shells": {"H 1s": {"electrons_per_atom": 0.4, "centre_eV": -7.04, "lower_mark_eV": -11.2, "upper_mark_eV": -3.1}, "Se 4p": {"electrons_per_atom": 2.2, "centre_eV": -4.69, "lower_mark_eV": -7.3, "upper_mark_eV": -1.1}, "O 2p": {"electrons_per_atom": 4.9, "centre_eV": -2.67, "lower_mark_eV": -7.0, "upper_mark_eV": -0.5}}, "shares_within_0.3_eV_of_the_valence_band_top_percent": {"O 2p": 79, "Se 4p": 10, "the rest": 11}, "shares_within_0.3_eV_of_the_conduction_band_bottom_percent": {"Se 4p": 53, "O 2p": 27, "H 1s": 2, "the rest": 17}, "shares_of_the_highest_filled_state_percent": {"O 2p": 77, "Se 4p": 12, "the rest": 11}, "shares_of_the_lowest_empty_state_percent": {"Se 4p": 51, "O 2p": 28, "H 1s": 2, "the rest": 18}}, "structure": {"cell": {"a": 4.338, "b": 6.266, "c": 11.144, "beta": 109.01}, "sites": [["Na", "2a", 0, 0, 0], ["H", "2c", 0, 0, 0.5], ["H", "4e", 0.1904, 0.0628, 0.8099], ["Se", "4e", 0.3067, 0.6378, 0.8476], ["O", "4e", 0.0264, 0.1835, 0.7946], ["O", "4e", 0.1108, 0.6485, 0.9588], ["O", "4e", 0.4555, 0.6161, 0.361]], "relaxed_in": "r²SCAN", "starting_structure": "a calculated one from the Materials Project"}, "ground_state": {"method": "r²SCAN", "program": "our DFT code", "energy_above_hull_meV_per_atom": 28, "magnetic_order": "none"}, "notes_on_the_results": {"notes": ["What a shell has below the lowest energy that is counted, as in the 2s bands of N, O and F, is left out, so its count can be short. That limit may run through a band here, so the marks and centres of H 1s may depend on it.", "The remaining notes are on the crystal's structure and ground state.", "The crystal lies 28 meV per atom above another structure of this formula, one from the Materials Project in space group Pc."]}, "run_times": {"this_property": ["Our DFT code, r²SCAN single point with density of states (24 atoms, 72 k-points, 702-point k-mesh for the density of states): 29 s on 16 vCPUs (AMD EPYC)."]}}